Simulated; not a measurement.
{"formula": "Nb2Ga3Al3", "space_group": "P-4m2", "property": "optical response and colour of a metal", "method": {"name": "r²SCAN", "program": "dft", "known_error": "In our tests on 21 metals, its reflectance near 633 nm missed the measured one by 4 percentage points in the median, but by 19 to 28 in copper, TiN and AuAl₂, and in an earlier test by 38 in VN."}, "notes": ["The spectrum is that of independent particles, without local fields or spin–orbit coupling. The free electrons' damping isn't calculated, but taken as 0.1 eV. The transitions between bands are smeared by 0.1 eV, and their lifetimes, which would smooth peaks and dips, are left out.", "A reflectance is a flat surface's at normal incidence, and the colour is that of its mirror reflection in daylight. They and ε are means over polarisations. The film is free-standing and has that mean ε, and the sunlight is AM1.5G. The sphere is far smaller than the wavelength, and a value for a range is a mean over photon energy.", "The lowest plasmon is taken as the first energy at which ε₁ rises through zero with an ε₂ under 2, or under 5 if that zero is sharp. The strongest peak of energy loss can lie far higher. Over 8 eV ε₁ often grazes zero, so the plasmon can be many eV wide, and another zero could have counted. Its energy hasn't been tested against measurement."], "caution": "The crystal's structure or ground state is in some doubt; see the notes after the results.", "structure": {"cell": {"a": 3.807, "c": 8.596}, "sites": [["Nb", "2g", 0, 0.5, 0.2496], ["Ga", "1a", 0, 0, 0], ["Ga", "1b", 0.5, 0.5, 0], ["Ga", "1c", 0.5, 0.5, 0.5], ["Al", "1d", 0, 0, 0.5], ["Al", "2g", 0, 0.5, 0.747]], "relaxed_in": "r²SCAN", "starting_structure": "a calculated one from the Materials Project"}, "values": {"unscreened_plasma_energy_of_free_electrons_eV": 1.63, "least_unscreened_plasma_energy_over_polarisations_eV": 1.14, "polarisation_of_plasmon_and_onset": "along c", "lowest_plasmon_eV": 17.09, "interband_onset_eV": null, "reflectance_percent": {"450 nm": 53, "550 nm": 51, "633 nm": 52, "650 nm": 52}, "permittivity_at_633_nm": {"ε1": 18, "ε2": 23}, "interband_ε2": {"0.5 eV": 10, "0.75 eV": 10, "1 eV": 11, "1.25 eV": 12, "1.5 eV": 21, "2 eV": 23, "3 eV": 26, "5 eV": 21}, "colour_CIELAB": {"L*": 77, "a*": 1, "b*": -1, "C*": 2}, "sunlight_absorbed_by_an_opaque_piece_percent": 49, "daylight_through_a_10_nm_film_percent": 19, "width_of_hyperbolic_range_eV": 0.0, "absorption_of_a_small_sphere_in_water_um2_per_um3": {"400 to 700 nm": 6.5, "700 to 1350 nm": 1.8}, "mean_interband_ε2_from_800_to_2500_nm": 12}, "ground_state": {"method": "r²SCAN", "program": "dft", "energy_above_hull_meV_per_atom": 37, "magnetic_order": "none"}, "notes_on_the_results": {"notes": ["The free electrons' plasma energy is 1.63 eV (1.1 across c and 2.3 along c). The plasmon is given for light polarised along c, where the crystal conducts best. That polarisation's ε₁ first rises through zero at 0.45 eV, but with an ε₂ of 16 that is too damped to count as a plasmon. The lowest zero that is sharp, or has little loss, is the plasmon at 17.09 eV.", "Up to 8 eV, the mean ε₂ of the transitions between bands has local peaks of 25 at 1.7 eV and 29 at 3.3 eV. For light polarised along c, the ε₂ of the transitions between bands is already over 1 at 0.3 eV, the lowest energy that is looked at, so no onset is given. A clear window, in which it stays under 1 just above the plasmon, is looked for only where the plasmon lies under 5 eV.", "At 633 nm, by axis, ε is 22 + 17i across c and 10 + 35i along c. Depending on the polarisation, it reflects 48% across c and 59% along c, a contrast of 11 points.", "The absorption of a small sphere of it in water has no strong, clear peak between 0.5 and 5 eV, but rises to 27 μm² per μm³ by 5 eV. The sphere's plasmon needs ε₁ near −3.5 and a small ε₂.", "From 4.46 eV to 4.62 eV, ε₁ is negative for one polarisation and positive for another, and that is the widest of several such stretches. But to count as hyperbolic it has to be larger in size than ε₂ in both, and no such range is 0.05 eV wide. Within that stretch it comes nearest at 4.56 eV, where ε is −0.65 + 22i across c and 0.59 + 17i along c.", "The remaining notes are on the crystal's structure and ground state.", "The ground state's bands, in r²SCAN, touch or overlap only slightly, and that functional can close a real gap."]}, "run_times": {"this_property": ["r²SCAN single point with independent-particle optics (8 atoms, 486 k-points, 86 bands, k·p interpolation between the k-points): 65 s on 4 vCPUs (AMD EPYC)."]}}